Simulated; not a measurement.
{"formula": "Cs2Te2", "space_group": "Pbam", "property": "lattice thermal conductivity", "of": {"temperature_K": 600}, "method": {"name": "the phonons' Boltzmann equation with three-phonon, four-phonon and isotope scattering, and wave-like tunnelling between branches, on forces from r²SCAN+rVV10", "program": "Our DFT code, phono3py 4.13 and FourPhonon 1.3, with our own scripts for the force constants", "known_error": "In our tests near 300 K, some in PBEsol, crystals that were too anharmonic for this method or had imaginary modes came out at 0.3 to 4 times the measured value."}, "notes": ["Wavevectors q are in the reciprocal axes of the conventional cell.", "The values leave out spin–orbit coupling.", "The remaining notes are on the crystal's structure and ground state.", "The gap in r²SCAN+rVV10 is typically 20 to 30% too narrow, by our tests."], "caution": "Some of these results are doubtful; see the notes after them.", "structure": {"cell": {"a": 6.075, "b": 11.538, "c": 4.993}, "sites": [["Cs", "4g", 0.1645, 0.1379, 0], ["Te", "4h", 0.1374, 0.4024, 0.5]], "relaxed_in": "r²SCAN+rVV10", "starting_structure": "a calculated one from the Materials Project"}, "values": {"conductivity_W_per_m_K": null}, "ground_state": {"method": "r²SCAN+rVV10", "program": "our DFT code", "energy_above_hull_meV_per_atom": 0, "magnetic_order": "none"}, "notes_on_the_results": {"notes": ["The conductivity isn't settled, since in displacements as large as thermal motion's at 600 K the cubic forces are 42.7% of the harmonic ones, and we trust force constants of the lattice at rest only up to 30%. The fitted force constants give no imaginary phonon.", "Its phonons' widths are on average 9.7% of their frequencies, where we trust this perturbation theory only up to 8%. Without four-phonon scattering, whose calculated rates are unsure once they are so high, the mean width would be 5.2%. The solution itself came to 0.29 W/(m K), as a mean over directions. That and the figures below may be far off, and count as no values. In our tests, crystals that were too anharmonic mostly came out at 0.4 to 0.9 times their measured conductivities, but CuI at 4 times. The force constants were fitted to the forces in 140 randomly displaced supercells, with Born charges found by perturbation theory in our DFT code with r²SCAN.", "By direction, the solution came to 0.29 W/(m K) along a, 0.30 along b and 0.29 along c.", "The heat capacity is 0.94 MJ/(m³ K). In displacements as large as classical thermal motion's, the cubic forces are 43% of the harmonic ones. The strongest bonds set that figure, which says little of a loosely held atom. Over all the modes, most of which carry little heat, the phonons' widths are on average 9.7% of their frequencies, and would be 5.2% without four-phonon scattering. Four-phonon collisions make 21% of the scattering of those that carry the heat.", "Half of the heat is carried by phonons below 25 cm⁻¹, and nine tenths below 59, in a spectrum that reaches 174 and whose widest gap runs from 99 to 171. Half is carried by free paths of over 3.6 nm, in modes that hold 2.0% of the heat capacity. Half is carried by phonons that are faster than 1.2 km/s, and half by those that live longer than 2.7 ps. These medians follow whichever modes still carry the heat, so more scattering can raise them.", "By frequency, in steps of 10 cm⁻¹ from zero, the shares of the heat are 16, 23, 21, 16, 9, 6 and 5%, with 4% above 70. By branch, counted from the lowest at each wavevector, the first 6 carry 26, 16, 22, 6, 7 and 3%, and the other 18 together 18%.", "These are the 8 modes with the largest shares of the heat on this mesh of 1,365 wavevectors, each with its number of equivalent wavevectors, its frequency, speed and lifetime, and their joint share: branch 3 at q = (0, 0, 1/15), ×2, 11 cm⁻¹, 2.4 km/s, 34 ps, 3.2%; branch 1 at q = (1/13, 1/7, 1/15), ×8, 10 cm⁻¹, 1.3 km/s, 27 ps, 2.1%; branch 1 at q = (1/13, 0, 1/15), ×4, 8 cm⁻¹, 1.3 km/s, 45 ps, 2.0%; branch 3 at q = (1/13, 1/7, 0), ×4, 14 cm⁻¹, 2.3 km/s, 13 ps, 1.8%; branch 3 at q = (1/13, 0, 0), ×2, 9 cm⁻¹, 2.2 km/s, 23 ps, 1.8%; branch 3 at q = (0, 1/7, 0), ×2, 10 cm⁻¹, 2.4 km/s, 20 ps, 1.7%; branch 1 at q = (0, 1/7, 1/15), ×4, 8 cm⁻¹, 1.3 km/s, 38 ps, 1.7%; branch 3 at q = (1/13, 1/7, 1/15), ×8, 18 cm⁻¹, 2.4 km/s, 4.6 ps, 1.3%. The modes nearest Γ also stand for the longer waves that the mesh misses, so their shares, and those of the lowest frequencies, depend on the mesh. The four-phonon rates are sampled at random, so the lifetime and share of a mode that is scattered mostly that way can be far off.", "It would be 24% higher without four-phonon scattering, the same with one isotope of each element, and the same by relaxation times, which treat every collision as resisting the flow. Tunnelling between modes gives 31% of it, or 0.09 W/(m K), which is left out of the shares of the heat above. Our own correction for the longest sound waves, which phono3py's mesh samples poorly, gives 7% of the conductivity. In grains of 100 nm, whose walls scatter every phonon, it is 0.27 W/(m K), or 93% as much. That includes 0.09 W/(m K) of tunnelling, which was calculated again with the walls' scattering added to the modes' widths. Of the heat in those grains, tunnelling aside, half is carried below 28 cm⁻¹ and nine tenths below 60, and the lowest three branches carry 61%. With tunnelling, the conductivity within such a grain is 0.27 W/(m K) along a, 0.28 along b and 0.27 along c. Tunnelling isn't calculated again for the mean values without four-phonon scattering and with one isotope of each element, but is held at 0.09 W/(m K).", "By the fitted force constants, the lowest optical mode at Γ is 27 cm⁻¹, moving the atoms mostly along a, with 68% of its kinetic energy on Te and 32% on Cs; and the lowest mode of the waves that double the cell, at q = (0, 1/2, 0), is 19 cm⁻¹, moving the atoms mostly along a, with 55% of its kinetic energy on Te and 45% on Cs. Under 40 cm⁻¹ the fit can be off by tens of cm⁻¹, and can hide a weak instability. A mode can be low because its atoms are heavy, so these shares needn't show which atom is held most loosely.", "At 600 K its phonons are strongly damped. Heat then also shifts their frequencies, which is left out, and can change the value by a third or more.", "A separate calculation of its harmonic spectrum, by frozen waves, found no imaginary mode at its own wavevectors.", "The remaining notes are on the crystal's structure and ground state.", "Only estimates put some other structures of this formula higher, so one may still be lower. They rest on stored DFT results in our DFT code's r²SCAN and VASP's r²SCAN, shifted by a fit to the scale of our DFT code's r²SCAN+rVV10. Only the shift depends on structures that a learned potential relaxed."]}, "run_times": {"this_property": ["Drawing of randomly displaced supercells: 1 s on 4 vCPUs (AMD EPYC).", "Our DFT code, r²SCAN+rVV10 single point, 144 runs: from 8 s (24 atoms, 8 k-points) to 47 s (40 atoms, 8 k-points) on 16 vCPUs, summing to 31 min.", "Our DFT code, r²SCAN DFPT permittivity and Born charges with their ground state (8 atoms, 64 k-points, further k-points of its own for the field's response): 33 s on 16 vCPUs (AMD EPYC).", "phono3py and FourPhonon, phonon Boltzmann transport with three-phonon scattering and randomly sampled four-phonon processes, after a fit of force constants to given forces (8 atoms, 1,365 three-phonon q-points): 4.4 min on 16 vCPUs (AMD EPYC).", "Together these used 9.7 vCPU-hours."]}}